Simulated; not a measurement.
{"what": "The passage of one Pb atom through monolayer h-BN with a 21.8° tilt boundary of pentagons and heptagons, with B–B bonds.", "series": ["Metals through monolayer h-BN with a 21.8° tilt boundary of pentagons and heptagons, with B–B bonds (the metal changes)", "Pb through openings in monolayer h-BN (the opening changes)"], "method": "Plane-wave PAW DFT in our DFT code, with a smooth cutoff about 510 eV, Gaussian smearing of 0.01 eV, a dipole correction and a search for lower electronic states at each minimum and top. Structures, and every value that names no other method, are from r²SCAN+rVV10 on Γ alone, at its own lattice constant. The values of HSE06+rVV10, rev-vdW-DF2, RPBE are single points at those structures, and not their own minima or saddles. HSE06's rVV10 has our DFT code's own fitted damping. RPBE has no dispersion. The periodic cell is neutral, with one guest, and the sheet free-standing, with no substrate, metal film or field. Energies are static, with no zero-point or thermal terms, and with collinear spin and no spin–orbit coupling.", "search": "The learned potential PET-MAD-S 1.6 proposed the structures: it dropped the atom on up to ten spots of each face (or of one, where they're alike) and put it at 16 random places in the sheet, all within 2.3 Å of the defect's middle, and relaxed 10 ways through, of which 3 had their minima relaxed in DFT. The minima and tops given here were then relaxed in r²SCAN+rVV10, with every atom free and the cell fixed, the tops by a climbing elastic band. The atom was also dropped into the widest channel in r²SCAN+rVV10 itself. The path is the lowest over all those hops, which may be joined through copies by symmetry. Hops that looked far lower than the highest weren't climbed. No path was tried on which the atom stays behind in place of one of the sheet's, so a lower route may exist.", "lab_check": "The barriers are unchecked, as we found no measured one for a metal's passage through a known opening. Against related measurements, mostly on supported sheets or bulk crystals, r²SCAN+rVV10 missed two of our marks. Taking a top under the free atom's energy plus 0.3 eV as passable, it gave 4 of 5 reported outcomes (3 of them inferred with DFT's help), but not the only one that was blocked, Au at bilayer silica. For K on graphene it gave a binding 46% (0.46 eV) stronger, and a height just over 7% lower, than those on graphite, against marks of 25% and 7%. It met our marks on 6 bond lengths in graphene's holes (1.2% off on average; 4 are EXAFS fits of N-doped carbon powders) and on adatoms' sites and magnetism (5 of 6 right, but not Co's site).", "known_errors": "The search can miss a lower path or minimum. A second one, with other random starts and twice the effort, moved 5 of 58 random cases' barriers by over 0.1 eV: one down by 0.4 eV (53%), and four up by 8 to 14%. Another learned potential led DFT to a barrier over 0.1 eV lower in 2 of 27 (by 4 to 5%), and to such a deeper minimum in 1 of 28 (by 7% of its binding). Cells about twice as large moved 10 barriers by 0.05 eV on average (1.5% of their mean, but 45% of the smallest), and their binding energies by up to 7%, though the cases that depend most on the k-mesh weren't among them. In 4 cases VASP, on the same structures, differed by up to 0.02 eV in the barrier (at most 8%) and up to 0.13 eV in the binding energy (29% of that one).", "definitions": "A minimum counts if the guest has pulled none of the sheet's atoms from its place and lies within 3.1 Å of the defect's axis, or else only where no other was found. A landing is the lowest such one that an atom dropped from that side relaxed into, which can lie within the sheet, or at which the proposed paths stopped at over 0.5 Å from the middle on that side, if the way from there has the same top. A barrier is the path's top over that landing, so it leaves out the energy to get away again afterwards. The binding energy is the free atom's and the empty sheet's, less that of the deepest minimum that counts, which needn't lie on the path. A height is over the sheet's middle plane, as that lies about the atom. The solid metal is fcc Pb.", "empty_sheet": {"cell": "B48N48", "unstrained_lattice_constant_A": 2.499, "faces_are_alike": false, "widest_straight_channel_radius_to_the_nuclei_A": 1.59, "buckling_A": 2.13, "cell_moment_muB": {"r²SCAN+rVV10": 0.0, "HSE06+rVV10": 0.0, "rev-vdW-DF2": 0.0, "RPBE": 0.0}, "highest_filled_and_lowest_empty_level_from_the_upper_vacuum_eV": {"r²SCAN+rVV10": [-5.38, -2.05], "HSE06+rVV10": [-5.95, -1.81]}, "about": "The cell holds two opposed boundaries, 9.7 Å apart, and its sides were relaxed before the guest came. The second has the other element's like bonds, and the levels can be its."}, "free_atom_moment_muB": {"r²SCAN+rVV10": 2.0, "HSE06+rVV10": 2.0, "rev-vdW-DF2": 2.0, "RPBE": 2.0}, "outcome": "In r²SCAN+rVV10 the cell's moment is 2 μB at the upper landing and 0 at the top, so the barrier assumes that the spin changes freely on the way.", "energies": {"barrier_from_above_eV": {"r²SCAN+rVV10": 7.37, "HSE06+rVV10": 7.47, "rev-vdW-DF2": 6.93, "RPBE": 6.73}, "barrier_from_below_eV": {"r²SCAN+rVV10": 7.36, "HSE06+rVV10": 7.47, "rev-vdW-DF2": 6.89, "RPBE": 6.61}, "binding_energy_eV": {"r²SCAN+rVV10": 0.67, "HSE06+rVV10": 0.63, "rev-vdW-DF2": 0.67, "RPBE": 0.19}, "top_over_the_free_atom_eV": {"r²SCAN+rVV10": 6.71, "HSE06+rVV10": 6.84, "rev-vdW-DF2": 6.26, "RPBE": 6.54}, "deepest_minimum_over_the_solid_metal_eV": {"r²SCAN+rVV10": 2.43}, "top_over_the_solid_metal_eV": {"r²SCAN+rVV10": 9.81}, "deepest_minimum_over_an_adatom_on_the_perfect_sheet_eV": {"r²SCAN+rVV10": -0.14, "HSE06+rVV10": -0.12, "rev-vdW-DF2": -0.18, "RPBE": -0.17}, "top_over_an_adatom_on_the_perfect_sheet_eV": {"r²SCAN+rVV10": 7.23, "HSE06+rVV10": 7.35, "rev-vdW-DF2": 6.74, "RPBE": 6.56}}, "agreement": {"barrier_from_above": "The 4 functionals span 0.74 eV (10% of r²SCAN+rVV10's value), and agree on the sign.", "binding_energy": "The 4 functionals span 0.48 eV (72% of r²SCAN+rVV10's value), and agree on the sign.", "top_over_the_free_atom": "The 4 functionals span 0.58 eV (9% of r²SCAN+rVV10's value), and agree on the sign."}, "rates": {"about": "log₁₀ of the passages a second of an atom at the upper landing, by Arrhenius's law with an assumed, and not calculated, attempt frequency of 10¹³ per second. It leaves out getting away on the far side, and the atom's leaving by easier ways.", "at_100_C": {"r²SCAN+rVV10": -86.5, "HSE06+rVV10": -87.9, "rev-vdW-DF2": -80.6, "RPBE": -77.9, "spread_in_decades": 10.0}, "at_400_C": {"r²SCAN+rVV10": -42.2, "HSE06+rVV10": -42.9, "rev-vdW-DF2": -38.9, "RPBE": -37.4, "spread_in_decades": 5.5}}, "landing_from_above": {"height_A": 2.64, "nearest_neighbours_A": {"N": [2.84], "B": [2.98, 2.99, 3.19, 3.2]}, "guest_hirshfeld_moment_muB": 1.43, "guest_bader_charge_e": 0.19, "largest_move_of_a_sheet_atom_A": 0.07, "cell_moment_muB": {"r²SCAN+rVV10": 2.0, "HSE06+rVV10": 2.0, "rev-vdW-DF2": 2.0, "RPBE": 2.0}, "highest_filled_and_lowest_empty_level_from_the_upper_vacuum_eV": {"r²SCAN+rVV10": [-3.89, -2.71], "HSE06+rVV10": [-4.08, -2.54]}}, "landing_from_below": {"height_A": -2.71, "nearest_neighbours_A": {"N": [2.7], "B": [2.98]}, "guest_hirshfeld_moment_muB": 1.56, "guest_bader_charge_e": 0.12, "largest_move_of_a_sheet_atom_A": 0.12, "cell_moment_muB": {"r²SCAN+rVV10": 2.0, "HSE06+rVV10": 2.0, "rev-vdW-DF2": 2.0, "RPBE": 2.0}, "highest_filled_and_lowest_empty_level_from_the_upper_vacuum_eV": {"r²SCAN+rVV10": [-3.95, -2.64], "HSE06+rVV10": [-4.18, -2.53]}}, "top_of_the_path": {"height_A": 0.18, "nearest_neighbours_A": {"N": [2.09], "B": [2.1, 2.12, 2.21]}, "guest_hirshfeld_moment_muB": 0.0, "guest_bader_charge_e": 0.3, "sheet_bonds_opened": ["B–B from 1.66 to 3.04 Å", "B–N from 1.52 to 3.43 Å"], "largest_move_of_a_sheet_atom_A": 1.95, "cell_moment_muB": {"r²SCAN+rVV10": 0.0, "HSE06+rVV10": 0.0, "rev-vdW-DF2": 0.0, "RPBE": 0.0}, "highest_filled_and_lowest_empty_level_from_the_upper_vacuum_eV": {"r²SCAN+rVV10": [-4.36, -2.48], "HSE06+rVV10": [-4.69, -2.26]}, "energy_of_bending_the_sheet_alone_eV": 11.12}, "path": {"about": "From above to below, in r²SCAN+rVV10. Energies count from the landing from above, and the images' include the smearing's entropy.", "steps": [{"minimum_eV": 0.0, "height_A": 2.64, "nearest_neighbours_A": {"N": [2.84], "B": [2.98, 2.99, 3.19, 3.2]}}, {"hop": "climbed", "top_eV": 7.37, "images_height_A": [2.64, 2.64, 2.15, 1.76, 0.18, -1.39, -2.61, -2.95, -2.71], "images_eV": [0.0, 0.27, 1.27, 3.85, 7.37, 4.58, 0.79, 0.26, 0.02], "images_cell_moment_muB": [2.0, 2.0, 0.0, 0.0, 0.0, 0.0, 2.0, 2.0, 2.0]}, {"minimum_eV": 0.02, "height_A": -2.71, "nearest_neighbours_A": {"N": [2.7], "B": [2.98]}}], "crosses_this_far_from_the_axis_A": 0.4, "higher_paths_tops_eV": [7.7, 8.13]}, "structures": {"about": "Cartesian positions in Å, from r²SCAN+rVV10, of the guest and of 24 of the sheet's atoms about its way.", "cell": [[13.252, 0.0, 0.0], [0.0, 19.331, 0.0], [0.0, 0.0, 14.0]], "empty": ["N 2.84 1.18 1.08", "B 0.93 -3.14 0.40", "B 1.44 0.83 1.02", "B 1.44 -0.83 1.02", "N 0.45 -1.79 0.70", "B 3.67 0.00 1.03", "N 2.84 -1.18 1.08", "N 2.35 -3.44 0.35", "B 3.33 -2.42 0.64", "B -0.96 -1.41 0.66", "N -3.78 -1.18 1.08", "B -3.30 -2.42 0.64", "N -1.87 -2.55 0.48", "B -2.95 0.00 1.03", "N -1.51 0.00 0.80", "N -3.78 1.18 1.08", "B -3.30 2.42 0.64", "N 0.00 -4.20 0.11", "B -1.41 -3.88 0.17", "N -1.87 2.55 0.48", "N 0.45 1.79 0.70", "B -0.96 1.41 0.66", "B 0.93 3.14 0.40", "B 3.33 2.42 0.64"], "landing_from_above": ["Pb -0.23 -0.01 3.41", "N 2.84 1.17 1.13", "B 0.93 -3.13 0.34", "B 1.43 0.83 1.08", "B 1.43 -0.83 1.07", "N 0.45 -1.79 0.65", "B 3.67 0.00 1.07", "N 2.84 -1.18 1.13", "N 2.35 -3.43 0.32", "B 3.32 -2.41 0.64", "B -0.95 -1.42 0.64", "N -3.78 -1.18 1.11", "B -3.30 -2.41 0.63", "N -1.87 -2.54 0.42", "B -2.95 0.00 1.08", "N -1.49 0.00 0.87", "N -3.78 1.18 1.13", "B -3.30 2.41 0.65", "N 0.00 -4.18 0.04", "B -1.41 -3.88 0.11", "N -1.88 2.54 0.44", "N 0.45 1.79 0.66", "B -0.96 1.42 0.65", "B 0.93 3.13 0.36", "B 3.32 2.40 0.66"], "landing_from_below": ["Pb 0.82 -0.90 -1.95", "N 2.85 1.18 1.08", "B 0.94 -3.15 0.35", "B 1.45 0.84 0.98", "B 1.46 -0.81 0.95", "N 0.45 -1.77 0.58", "B 3.68 0.00 1.03", "N 2.84 -1.18 1.08", "N 2.36 -3.45 0.36", "B 3.33 -2.42 0.65", "B -0.98 -1.39 0.62", "N -3.78 -1.17 1.09", "B -3.30 -2.42 0.66", "N -1.87 -2.55 0.49", "B -2.95 0.00 1.03", "N -1.51 0.01 0.80", "N -3.78 1.18 1.09", "B -3.30 2.42 0.64", "N 0.00 -4.20 0.11", "B -1.41 -3.89 0.18", "N -1.87 2.55 0.48", "N 0.44 1.81 0.72", "B -0.96 1.42 0.67", "B 0.93 3.15 0.42", "B 3.33 2.42 0.65"], "top_of_the_path": ["Pb -0.06 -0.44 1.65", "N 2.69 1.12 0.97", "B 1.15 -3.73 1.27", "B 1.26 1.14 1.11", "B 1.67 -1.58 2.40", "N 0.80 -2.83 2.31", "B 3.55 -0.07 1.19", "N 2.90 -1.35 1.66", "N 2.50 -3.66 0.76", "B 3.41 -2.55 1.01", "B -0.62 -2.42 2.09", "N -3.62 -1.09 1.40", "B -3.16 -2.49 1.29", "N -1.78 -3.07 1.58", "B -2.97 0.30 1.50", "N -1.70 0.84 1.88", "N -3.88 1.33 1.03", "B -3.42 2.61 0.62", "N 0.09 -4.55 0.71", "B -1.34 -4.27 0.89", "N -2.02 2.96 0.69", "N 0.33 2.23 1.12", "B -1.14 2.02 1.29", "B 0.85 3.40 0.48", "B 3.22 2.40 0.52"]}, "run_times": ["relaxation with r²SCAN+rVV10 in our DFT code (2 atoms): 4 s on 8 vCPUs (AMD EPYC).", "starting structures, relaxed by the learned potential PET-MAD-S 1.6 (96 atoms): 117 s on 4 vCPUs (AMD EPYC).", "relaxation with r²SCAN+rVV10 in our DFT code (96 atoms): 33 s on 16 vCPUs (AMD EPYC).", "r²SCAN+rVV10 relaxations in our DFT code, with searches for lower electronic states, 13 runs (96 to 97 atoms): 25 to 1,529 s each on 16 vCPUs (AMD EPYC, Intel Xeon).", "a search for resting places and paths, by the learned potential PET-MAD-S 1.6 (97 atoms): 2,509 s on 8 vCPUs (Intel Xeon).", "r²SCAN+rVV10 climbing elastic band in our DFT code, with a search for lower electronic states at its top, 3 runs (97 atoms): 1,859 to 6,862 s each on 16 vCPUs (AMD EPYC, Intel Xeon).", "single points in our DFT code, with searches for lower electronic states, by r²SCAN+rVV10, rev-vdW-DF2, RPBE, 5 runs (1 to 97 atoms): 63 to 1,784 s each on 16 vCPUs (AMD EPYC, Intel Xeon).", "HSE06+rVV10 single point in our DFT code, started from r²SCAN+rVV10's, with searches for lower electronic states, 3 runs (97 atoms): 23 to 34 s each on one H100.", "single points in our DFT code, with searches for lower electronic states, by r²SCAN+rVV10 (96 atoms): 164 s on 16 vCPUs (AMD EPYC).", "HSE06+rVV10 single point in our DFT code, started from r²SCAN+rVV10's, with searches for lower electronic states, 2 runs (1 to 96 atoms): 18 to 31 s each on one H200.", "r²SCAN+rVV10 relaxation of the solid metal in our DFT code (1 atoms): 18 s on 8 vCPUs (AMD EPYC)."]}